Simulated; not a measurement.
{"formula": "Mg2Pd2Al3", "space_group": "C2/m", "property": "relaxed structure and formation energy", "method": {"name": "r²SCAN", "program": "dft", "known_error": "On alloys and other crystals with few anions or none in our tests, it missed measured formation enthalpies by 0.05 eV per atom and volumes by 1.5% on average. Its competing phases and elements may have used one too. Put on one zero, their energies agreed within 0.13 meV per atom in nine of ten, but about one magnetic run in fifty ended in another state."}, "notes": ["A learned potential took the relaxation's first steps, and DFT finished it. No distortion of lower symmetry was looked for, except any that an order of spins or orbitals brings, so the crystal may be unstable against one.", "The hull is built from a list of measured and predicted phases of these elements, in the same method. Most of those were relaxed by a learned potential and then loosely by DFT, which in a few left the potential's cell as it was.", "In our tests the cohesive energies of 22 transition metals missed by 0.4 eV per atom on average, and a compound carries its elements' errors in proportion.", "The states at the Fermi level are averaged over about 0.1 eV.", "A label such as Al1 counts that element's sites, in the structure's order.", "Our list of phases has no other structure of this formula, so none was compared."], "structure": {"cell": {"a": 9.347, "b": 4.095, "c": 6.738, "beta": 111.89}, "sites": [["Mg", "4i", 0.3487, 0, 0.2105], ["Pd", "4i", 0.3673, 0, 0.7965], ["Al", "2a", 0, 0, 0], ["Al", "4i", 0.1353, 0, 0.4482]], "relaxed_in": "r²SCAN", "before_relaxation": {"source": "a calculated one from the Open Quantum Materials Database", "space_group": "C2/m", "cell": {"a": 9.38, "b": 4.109, "c": 6.767, "beta": 111.64}, "sites": [["Mg", "4i", 0.3477, 0, 0.2089], ["Pd", "4i", 0.3668, 0, 0.7959], ["Al", "2a", 0, 0, 0], ["Al", "4i", 0.1333, 0, 0.4499]]}}, "values": {"formation_energy_eV_per_atom": -0.603, "energy_above_hull_meV_per_atom": 0, "cohesive_energy_eV_per_atom": 3.8, "band_gap_eV": 0.0, "states_at_fermi_level_per_eV_per_atom": 0.26, "unenhanced_sommerfeld_coefficient_mJ_per_K2_per_mol_of_atoms": 0.61, "density_g_per_cm3": 4.75, "volume_Å3_per_atom": 17.09, "magnetic_order": "none", "dimensions_of_bonding": 3, "is_polar": false, "nearest_neighbours_Å": {"Pd–Al": 2.52, "Mg–Pd": 2.67}, "neighbours": {"Mg": "4 Pd (1 at 2.67 and 3 at 2.86 Å), 8 Al at 2.99 to 3.28 Å and 2 Mg at 3.43 Å", "Pd": "5 Al (2 at 2.52, 1 at 2.53 and 2 at 2.62 Å), 4 Mg (1 at 2.67 and 3 at 2.86 Å) and 1 Pd at 2.93 Å", "Al1": "4 Pd at 2.52 Å, 2 Al at 2.81 Å and 6 Mg (2 at 3.03 and 4 at 3.11 Å)", "Al2": "3 Pd (1 at 2.53 and 2 at 2.62 Å), 4 Al (1 at 2.81 and 3 at 2.86 Å) and 5 Mg (1 at 2.99, 2 at 3.04 and 2 at 3.28 Å)"}, "lowest_mixture_of_other_formulas": [{"formula": "MgPdAl2", "space_group": "Pnma", "share_of_atoms": 0.653, "formation_energy_eV_per_atom": -0.548, "structure_is_from": "Alexandria"}, {"formula": "Mg3Pd2Al", "space_group": "Fd-3m", "share_of_atoms": 0.245, "formation_energy_eV_per_atom": -0.647, "structure_is_by_analogy": true}, {"formula": "Pd2Al3", "space_group": "P-3m1", "share_of_atoms": 0.102, "formation_energy_eV_per_atom": -0.804, "structure_is_from": "the Materials Project"}], "energy_above_that_mixture_meV_per_atom": -5}, "notes_on_the_results": {"notes": ["The formation energy is relative to hcp Mg, fcc Pd (ferromagnetic in r²SCAN, unlike the real metal; the moments lower it by about 10 meV per atom) and fcc Al.", "The relaxed crystal is itself among the listed phases, one from OQMD.", "No moments survive from a start with parallel spins."]}, "run_times": {"relaxation_and_ground_state": ["The learned potential PET-MAD, first guess at the structure, which DFT may not use (7 atoms): 12 s on 4 vCPUs (Intel Xeon).", "r²SCAN single point, 3 runs (7 atoms): from 9 s (288 k-points, light settings) to 12 s (288 k-points, spin-polarised, light settings) on 4 vCPUs (AMD EPYC), summing to 32 s.", "r²SCAN single point (7 atoms, 800 k-points): 10 s on 16 vCPUs (AMD EPYC).", "r²SCAN relaxation, 2 runs (7 atoms): 9 s (324 k-points, 6 steps) and 12 s (800 k-points, 5 steps) on 16 vCPUs (AMD EPYC).", "r²SCAN single point with band energies (7 atoms, 400 k-points, bands at 482 k-points): 9 s on 16 vCPUs (AMD EPYC).", "Together these used 14 vCPU-minutes."]}}